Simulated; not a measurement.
{"material": "AlN with B on 16.7% of the cation sites and La on 16.7% of the cation sites, stress-free", "series": ["AlN with 8 B on cation sites and 8 X on cation sites, in a cell of 48 formula units, stress-free: the element X changes", "AlN with n B on cation sites and n La on cation sites, in a cell of 48 formula units, stress-free: the number n changes", "AlN with 8 X on cation sites and 8 La on cation sites, in a cell of 48 formula units, stress-free: the element X changes"], "method": "Plane-wave PAW DFT in our DFT code, with static nuclei, in a neutral periodic cell of 48 formula units, Al32B8La8N48. Structures were searched with the learned potential PET-MAD, which also proposed the steps, and relaxed on r²SCAN+rVV10's forces at the k-point (¼, ¼, ¼). Values in r²SCAN, PBEsol and LDA are each relaxed again in that functional, on its own lattice, and HSE06's are single points on the r²SCAN+rVV10 structures. Energies, gaps and charges are taken on four k-points that include Γ, after a search for lower electronic states, which also tries spin in the main method, and in the others if the gap is narrow. A gap is between the last filled and the first empty level there, a defect's included. The smooth cutoff is centred at 570 eV. The cell's size and c/a are free, and it keeps its hexagonal or cubic shape. The cations are in one fixed quasi-random arrangement. Coordinations are Hoppe's effective ones, with their weighted bond lengths. Rock salt and zinc blende have a quasi-random arrangement of their own. Two cells' levels are lined up by the mean electrostatic potential at their N atoms. There is no vibrational, surface or interface energy.", "known_errors": ["The checks against measurements give mean differences, for r²SCAN+rVV10 unless another method is named. Our marks were set beforehand. A value's is in brackets, and changes between compositions or stresses have to be within 50% of their size, with 80% going the right way.", "The lattice constant a, against AlScN and GaScN films: 0.8% off on 13 values (mark 1%); the changes are 31% off; 9 of 9 go the right way. This met our marks.", "The ratio c/a, against AlScN, AlBN, GaScN and ZnMgO films: 0.9% off on 20 values (mark 1.5%); the changes are 33% off; 12 of 12 go the right way. This met our marks.", "The HSE06 gap, against AlScN, AlBN, AlYN and ZnMgO films: 12% off on 13 values (mark 10%); the changes are 39% off; 7 of 8 go the right way. This missed our marks.", "The dopant's share past which rock salt is lower than wurtzite, against where it first appears in films: 33% off on 4 values (mark 25%). This missed our marks. It's 49% against 35 to 40% in AlScN, 37% against 58% in ZnMgO, and 19% against 30% in AlCrN.", "Other dopants weren't checked, nor the effects of vacancies or strain.", "VASP's r²SCAN+rVV10 differs by 1% on 7 energies (of 339 meV per formula unit on average).", "In undoped crystals, on 33 energies (of 350 meV per formula unit on average), the differences from the RPA are 3% for r²SCAN+rVV10, 5% for r²SCAN, 9% for PBEsol, 6% for LDA and 4% for HSE06.", "A doped cell's stress-free phases are searched twice, the second time harder. So a lower form may remain.", "Another quasi-random arrangement of the dopants changed 36 energies between phases by 5% on average, and 27 meV per formula unit at most."], "phases": {"wurtzite": {"search": "PET-MAD relaxed 27 starts, of which 0 kept this phase, and r²SCAN+rVV10 refined 2.", "not_found": "In r²SCAN+rVV10 it stayed polar, but distorted past our own limit of 0.40 Å rms. It ended with a mean buckling of 0.62 Å, 1 column flat, and its atoms 0.41 Å rms sideways from their sites."}, "rock salt": {"search": "PET-MAD relaxed 27 starts, of which 0 kept this phase, and r²SCAN+rVV10 refined 2.", "not_found": "In r²SCAN+rVV10 it distorted past our own limit of 0.40 Å rms. It ended 0.95 Å rms from that lattice's sites."}, "zinc blende": {"search": "PET-MAD relaxed 27 starts, of which 0 kept this phase, and r²SCAN+rVV10 refined 2.", "not_found": "In r²SCAN+rVV10 it distorted past our own limit of 0.40 Å rms. It ended 0.49 Å rms from that lattice's sites."}}, "r²SCAN+rVV10_structure_of_the_wurtzite_start's_end": {"cell_A": [[9.679, 0.0, 0.0], [0.0, 11.177, 0.0], [0.0, 0.0, 10.101]], "fractional_positions": {"Al": "0.0012 0.0241 0.0011; 0.1622 0.2348 0.9931; 0.0030 0.1659 0.2409; 0.9919 0.0099 0.5027; 0.1365 0.2535 0.4848; 0.9954 0.1733 0.7440; 0.1554 0.4148 0.7631; 0.0270 0.6855 0.2828; 0.1800 0.9538 0.2749; 0.9952 0.4980 0.5343; 0.9933 0.6836 0.7600; 0.1610 0.9331 0.7494; 0.3305 0.1641 0.2523; 0.5036 0.3872 0.2545; 0.5121 0.2172 0.5029; 0.3165 0.4803 0.0046; 0.4858 0.7597 0.9521; 0.4994 0.9281 0.2293; 0.5407 0.7367 0.4996; 0.4920 0.9167 0.7228; 0.8266 0.2383 0.9917; 0.6752 0.1523 0.2487; 0.6781 0.9749 0.4885; 0.8205 0.2344 0.5144; 0.6723 0.1310 0.7501; 0.7965 0.3972 0.7335; 0.6373 0.5010 0.9815; 0.8603 0.9221 0.2471; 0.6575 0.4945 0.5209; 0.8451 0.7411 0.5094; 0.6580 0.6746 0.7504; 0.8301 0.9105 0.7576", "B": "0.1719 0.4509 0.2686; 0.3097 0.0051 0.9191; 0.2794 0.0593 0.5180; 0.3748 0.1291 0.7412; 0.4700 0.4885 0.7804; 0.2789 0.6461 0.8044; 0.7325 0.0049 0.0223; 0.8907 0.7933 0.0189", "La": "0.9716 0.5121 0.9908; 0.1870 0.7975 0.0317; 0.2348 0.7737 0.5201; 0.5012 0.2366 0.9756; 0.3456 0.6522 0.2301; 0.3426 0.4520 0.5175; 0.8443 0.4236 0.2827; 0.6704 0.6967 0.2125", "N": "0.0119 0.0059 0.1872; 0.1682 0.2215 0.1746; 0.9783 0.1695 0.4321; 0.1222 0.4090 0.4043; 0.9910 0.0002 0.6916; 0.1262 0.2788 0.6648; 0.9936 0.1772 0.9307; 0.1731 0.3926 0.9412; 0.0813 0.5398 0.2024; 0.1709 0.7893 0.2816; 0.9988 0.6516 0.4621; 0.1755 0.9849 0.4571; 0.9949 0.5126 0.7276; 0.1793 0.7442 0.7514; 0.9705 0.7161 0.9379; 0.1610 0.9706 0.9251; 0.3393 0.0082 0.2006; 0.5071 0.2268 0.2094; 0.3226 0.1744 0.4520; 0.5496 0.3780 0.4358; 0.3211 0.0212 0.6568; 0.4956 0.1946 0.6959; 0.3191 0.1340 0.8800; 0.4752 0.4398 0.9112; 0.3176 0.4409 0.2101; 0.4833 0.7921 0.1286; 0.3965 0.6376 0.4453; 0.5468 0.8801 0.4037; 0.3194 0.5310 0.7338; 0.5102 0.7605 0.6797; 0.3235 0.6461 0.9440; 0.4137 0.9138 0.8926; 0.6947 0.9937 0.1668; 0.8337 0.2360 0.1804; 0.6742 0.1402 0.4388; 0.8277 0.4095 0.5222; 0.6706 0.9794 0.6806; 0.8160 0.2287 0.6976; 0.7013 0.1114 0.9414; 0.7741 0.3884 0.9226; 0.6308 0.4872 0.1677; 0.8954 0.7715 0.1645; 0.6965 0.6459 0.4547; 0.8540 0.9049 0.4347; 0.6040 0.5034 0.7006; 0.8318 0.7521 0.6940; 0.6456 0.6634 0.9338; 0.8382 0.9170 0.9602"}}, "run_times": ["one phase's search with PET-MAD, and its r²SCAN+rVV10 relaxations in our DFT code, 6 runs (96 atoms): 334 to 737 s each on 8 vCPUs (AMD EPYC, AMD EPYC 9755).", "r²SCAN+rVV10 single points in our DFT code, with a search for lower electronic states and Bader charges (96 atoms): 268 s on 8 vCPUs (AMD EPYC 9755)."]}